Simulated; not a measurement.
{"formula": "Tl3YBi2Se6", "space_group": "C2/m", "property": "refractive index and optical absorption", "method": {"name": "r²SCAN+rVV10 by independent particles, moved to HSE06's gap, without excitons, local fields, phonons or spin–orbit coupling", "program": "dft", "known_error": "In our tests on 54 crystals with direct gaps over 1.2 eV, it missed the refractive index measured below the gap by 3% on average, while Abbe numbers were about a quarter too high, and absorption near the edge was often only half the measured."}, "notes": ["If p, d or f levels of Tl and Bi form a band edge, spin–orbit coupling mixes them, which can brighten a weak or forbidden transition, though not one that parity forbids, and can shrink the spread between polarisations.", "The onsets share the error of HSE06's gap. In our tests on 56 compounds of Tl, Pb or Bi, HSE06 without spin–orbit coupling missed the measured gap by 0.5 eV on average, and was usually too wide.", "Coordinates of k are in the reciprocal axes of the conventional cell.", "The remaining notes are on the crystal's structure and ground state.", "The ground state's two gaps alone don't show whether spin–orbit coupling has inverted the bands.", "Without spin–orbit coupling, the gap in r²SCAN+rVV10 of a compound of Pb, Bi or Po can be far wider than the real one, as it is in PbTe and Bi₂Te₃.", "With spin–orbit coupling a gap in r²SCAN+rVV10 is usually too narrow, unless the bands are inverted, so it needn't be nearer the real one than the gap without."], "caution": "Some of these results are doubtful; see the notes after them.", "structure": {"cell": {"a": 7.307, "b": 12.654, "c": 7.97, "beta": 107.79}, "sites": [["Tl", "2a", 0, 0, 0], ["Tl", "4g", 0, 0.3326, 0], ["Y", "2d", 0, 0.5, 0.5], ["Bi", "4h", 0, 0.1665, 0.5], ["Se", "4i", 0.2448, 0, 0.7134], ["Se", "8j", 0.2343, 0.3368, 0.7135]], "relaxed_in": "r²SCAN+rVV10", "starting_structure": "a calculated one from the Alexandria database"}, "values": {"refractive_index_at_long_wavelengths": 3.47, "electronic_permittivity": 12.0, "refractive_index_at_589_nm": 4.55, "refractive_index_at_589_nm_by_polarisation": {"along b": 4.47, "nearly perpendicular to the bc plane": 4.48, "at 4° from c": 4.7}, "birefringence_at_long_wavelengths": 0.072, "birefringence_at_589_nm": 0.227, "abbe_number": null, "onset_of_direct_absorption_at_1_per_μm_eV": 1.86, "onset_above_band_gap_eV": 0.65, "onset_of_direct_absorption_at_10_per_μm_eV": 2.2, "direct_absorption_at_589_nm_per_μm": 7.6, "efficiency_of_an_ideal_solar_cell_0.5_μm_thick_by_direct_absorption_percent": 15.1}, "ground_state": {"method": "r²SCAN+rVV10", "program": "dft", "energy_above_hull_meV_per_atom": 2, "magnetic_order": "none"}, "notes_on_the_results": {"notes": ["Every transition is moved up by 0.24 eV, which makes the least direct gap 1.62 eV, as in HSE06. The band gap in HSE06 is 1.21 eV, and without phonons nothing is absorbed between the two.", "The transition across r²SCAN+rVV10's least direct gap, at the zone-boundary point k = (0, 1, 0), is forbidden or nearly so: its Kane energy 2|p|²/m is under 0.01 eV. The first transition at that point whose mean Kane energy is 1 eV or more lies 0.22 eV higher.", "Some polarisation reaches 1 per μm at 1.84 eV, and at 1.93 eV all of them do, a spread of 0.09 eV. The first polarisation lies at 53° from c and the last along b, 90° apart.", "Up to 9 eV, the mean ε₂, smoothed by 0.1 eV, has a peak of 27 at 3.3 eV.", "Light of 589 nm lies above the direct gap, so the index there is the real part of a complex one, which we haven't tested and which can change fast with the wavelength. The mean index rises by 0.7678 from 656 to 486 nm, for an Abbe number of 4.6, which doesn't count, since the crystal absorbs at or near those wavelengths.", "Sunlight (AM1.5G) offers 39.3 mA/cm² above the band gap of 1.21 eV, of which a film 500 nm thick on a mirror, with no reflection at its front, absorbs 18.2 by direct transitions. With only the radiative loss of a perfect absorber with that gap, a film's efficiency would be 15.1%. With so indirect a gap a real film also absorbs with a phonon's help, as silicon does, and could be far more efficient.", "Spin–orbit coupling, which is left out, narrows the least direct gap by 0.46 eV, and may move the onsets by as much. The absorption at 589 nm could then be much stronger. A solar cell's efficiency could be far from this one."]}, "run_times": {"this_property": ["HSE06 single point with band energies (12 atoms, 45 k-points, bands at 6 k-points): 39 s on 16 vCPUs (Intel Xeon).", "r²SCAN+rVV10 single point with independent-particle optics (12 atoms, 48 k-points, 155 bands, k·p interpolation between the k-points): 2.8 min on 4 vCPUs (Intel Xeon).", "r²SCAN+rVV10 single point with independent-particle optics (12 atoms, 48 k-points, 1 k-point for the optics, 25 empty bands): 58 s on 4 vCPUs (Intel Xeon).", "Together these used 25 vCPU-minutes."]}}